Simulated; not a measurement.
{"formula": "BaLaAu4", "space_group": "I-4m2", "property": "electric field gradients and quadrupole couplings", "method": {"name": "r²SCAN", "program": "dft", "known_error": "These runs use's own PAW data, which differ from the ground state's."}, "notes": ["The gradients are for atoms at rest. Vzz is the tensor's principal value of largest size. A coupling is the size of eQVzz/h, for the isotope's tabulated quadrupole moment Q (Stone, IAEA, INDC(NDS)-0833, 2021). A site's number counts its element's sites in the structure's order.", "Spin–orbit coupling is left out, which can move the gradients at and beside Au. In our tests it moved some heavy elements' by next to nothing, and Bi's in Bi₂Se₃ by over half."], "caution": "Some of these results are doubtful; see the notes after them.", "structure": {"cell": {"a": 4.265, "c": 17.796}, "sites": [["Ba", "2a", 0, 0, 0], ["La", "2c", 0, 0.5, 0.25], ["Au", "4e", 0, 0, 0.4214], ["Au", "4f", 0, 0.5, 0.6739]], "relaxed_in": "r²SCAN", "starting_structure": "a calculated one from the Alexandria database"}, "values": {"sites": {"Ba": {"Vzz_1e21_V_per_m2": 1.53, "asymmetry": 0.0, "isotope": "137Ba", "quadrupole_coupling_size_MHz": 8.71, "highest_NQR_line_MHz": 4.35}, "La": {"Vzz_1e21_V_per_m2": 4.37, "asymmetry": 0.0, "isotope": "139La", "quadrupole_coupling_size_MHz": 21.8, "highest_NQR_line_MHz": 4.67}, "Au1": {"Vzz_1e21_V_per_m2": 29.7, "asymmetry": 0.86, "Vzz_axis": "at right angles to c", "isotope": "197Au", "quadrupole_coupling_size_MHz": 392, "highest_NQR_line_MHz": 219}, "Au2": {"Vzz_1e21_V_per_m2": 24.9, "asymmetry": 0.76, "Vzz_axis": "at right angles to c", "isotope": "197Au", "quadrupole_coupling_size_MHz": 330, "highest_NQR_line_MHz": 180}}}, "ground_state": {"method": "r²SCAN", "program": "dft", "energy_above_hull_meV_per_atom": 82, "magnetic_order": "none"}, "notes_on_the_results": {"notes": ["By Löwdin's projections in the DFT code, Au1's d orbitals hold 9.72 electrons, and dxy + dx²−y² − (dxz + dyz)/2 − dz² is −0.01, with z along the axis of Vzz; Au2's d orbitals hold 9.68 electrons, and dxy + dx²−y² − (dxz + dyz)/2 − dz² is 0.00, with z along the axis of Vzz. These counts move charge from anions to cations, so they compare only between sites with like neighbours, and to about 0.03 electron. A positive imbalance makes Vzz more positive, but uneven p orbitals, which aren't counted, often outweigh it.", "The gradient at Au1 and Au2 is less sure than the known error says. Those of linear gold(I) were 11 to 38% too small, and those of square-planar gold(III) up to 1.9 mm/s off, most of all where the measured one is near zero.", "At Ba and La, a coarser mesh of k-points may change the gradient by up to a quarter, or by 0.04 × 10²¹ V/m² where it is small.", "Where the asymmetry is near 1, Vzz's sign and axis say little.", "The remaining notes are on the crystal's structure and ground state.", "The crystal lies 82 meV per atom above another structure of this formula, one built by analogy with a form of BaCaAu₄, in space group P6/mmm."]}, "run_times": {"this_property": ["r²SCAN single point with electric field gradients (6 atoms, 2,352 k-points): 2.6 min on 4 vCPUs (Intel Xeon).", "r²SCAN single point with electric field gradients on a coarser k-mesh as a check (6 atoms, 1,125 k-points): 27 s on 4 vCPUs (Intel Xeon).", "r²SCAN single point (6 atoms, 512 k-points): 40 s on 4 vCPUs (Intel Xeon).", "Together these used 15 vCPU-minutes."]}}